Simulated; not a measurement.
{"fragment": "SiH3Cl", "formula": "SiH3Cl", "face": "C54-TiSi₂(111)", "about": "Part of a network of reactions for the thermal atomic layer deposition of TiSi2 on itself. The slab was cut from the crystal at rev-vdW-DF2's lattice (a = 4.805, b = 8.267, c = 8.541 Å), and is 6.9 Å thick, with its lowest 42% of atoms held and Si outermost. In rev-vdW-DF2 it had the lowest surface energy of 26 endings of 9 low-index faces that aren't polar, each in its smallest cell, at chemical potentials midway between those of the film's equilibria with its two neighbouring solids. In rev-vdW-DF2's tests of this slab with Cl, CO and an adatom, a finer k-mesh than the energies' moved an energy of adsorption by up to 0.01 eV (1.1%), a wider cell (where the site was the same) by 0.006 eV (0.5%), and more held layers by 0.04 eV (3.5%), where the percentages are of those energies' mean size. The film is taken to be this form of the crystal, though it may grow in another, or be amorphous.", "method": "Plane-wave PAW DFT. rev-vdW-DF2 made the structures and vibrations, from starts that learned potentials proposed, and r²SCAN+rVV10, optB88-vdW and RPBE are single points on those structures. optB88-vdW is close kin to rev-vdW-DF2, so their agreement shows little, and RPBE has no dispersion, so it binds large fragments too weakly. A star marks what is adsorbed. Each fragment is alone in its cell on a clean face, where a film that grows is crowded and rough. Energies are electronic, with no zero-point energy unless they say so. The slab is Ti24Si48, with its lowest 30 atoms held, in a cell of 1.36 nm² by 25 Å, with a dipole correction. Its k-mesh is 2×2 shifted for structures and 3×3 for energies, which are extrapolated from a Gaussian smearing of 0.2 eV. Each energy had a search for lower electronic states. rev-vdW-DF2's also tested for a magnet, and the other methods have spin only where it found one. Free molecules and solids were relaxed in rev-vdW-DF2 too, in cells and meshes of their own, and each method has one cutoff for them and the slab. Atoms count as bonded within 1.22 times the sum of their covalent radii plus 0.1 Å, and hollows of different stacking aren't told apart. Wavenumbers are with the slab held still, so by the reduced mass the stretch of a bond to one of its atoms is too low, by up to about half where that atom is much the lighter.", "search": "The learned potential PET-MAD relaxed 40 starts, which were made by bringing the free molecule down onto the face, so a form that lies behind a barrier isn't among them. It then tried 16 changes to the lowest. Another learned potential relaxed 96 more starts. DFT relaxed 5 of the proposed structures.", "known_errors": ["Against 9 binding energies of H, O and small molecules on Ru, Rh and Ir, derived from measurements, the mean absolute error was 0.33 eV (29% of the mean size) in rev-vdW-DF2, 0.49 (43%) in r²SCAN+rVV10, 0.33 (29%) in optB88-vdW and 0.29 (25%) in RPBE. In rev-vdW-DF2, all of them were too strong. RPBE's error is mostly that of NH₃ and two alkanes, which it binds too weakly or not at all. In rev-vdW-DF2, 7 differences between them of over 0.2 eV (0.61 on average) were 25% off, and 100% had the right sign. So rev-vdW-DF2 missed our pass mark (0.2 eV and 25%, with differences under 50% off and 85% right in sign). Trends between faces are barely tested. No measured case had a halogen, a precursor or a large ligand, or was on Mo or a compound.", "A random 75 early fragments were searched again, about three times as hard and from another seed. In rev-vdW-DF2 that found a state over 0.1 eV lower (3% of a mean formation energy) in 6 of them, by at most 0.8 eV. The larger ones among them had had about 50 to 65 starts on PET-MAD, where later ones have 112."], "adsorption_energy_eV": {"reaction": "SiH3Cl(g) → SiH3Cl*", "rev-vdW-DF2": -0.28, "r²SCAN+rVV10": -0.28, "optB88-vdW": -0.35, "RPBE": 0.14, "range": "0.49 eV, 187% of their mean size (0.07 eV without RPBE)", "signs": "differ, but only by RPBE's"}, "formation_energy_eV": {"reaction": "SiH4(g) + HCl(g) → SiH3Cl* + H2(g)", "rev-vdW-DF2": -1.04, "r²SCAN+rVV10": -1.07, "optB88-vdW": -1.14, "RPBE": -0.54, "range": "0.60 eV, 63% of their mean size (0.10 eV without RPBE)", "signs": "agree"}, "desorption": {"about": "Whole, by detailed balance with an ideal gas, assuming that every collision sticks with no barrier, on 15 sites a nm². It may react sooner. The adsorbate's atoms vibrate harmonically on a rigid slab, with imaginary modes and those under 50 cm⁻¹ raised to that, which understates the entropy of what is loosely bound.", "°C": [200, 300, 400], "rev-vdW-DF2_zero_point_change_on_adsorbing_eV": 0.02, "free_energy_of_adsorption_at_10_Pa_eV": {"rev-vdW-DF2": [0.78, 0.99, 1.19], "r²SCAN+rVV10": [0.78, 0.99, 1.19], "optB88-vdW": [0.71, 0.92, 1.12]}, "log10_rate_constant_per_s": {"rev-vdW-DF2": [12.3, 12.7, 12.9], "r²SCAN+rVV10": [12.3, 12.7, 12.9], "optB88-vdW": [11.6, 12.0, 12.3], "range": [0.7, 0.7, 0.6]}, "unbound_at_this_structure_or_too_weakly_bound_for_a_rate_in": ["RPBE"]}, "in_rev-vdW-DF2": {"bonded": "no bond to the slab", "bonds_to_the_slab_Å": "none, and the nearest contact is 3.30 Å", "own_bonds_Å": {"Si1–H2": 1.49, "Si1–H3": 1.49, "Si1–H4": 1.49, "Si1–Cl5": 2.08}, "bader_charge_e": -0.04, "bader_charges_e": {"Si1": 2.68, "H2": -0.65, "H3": -0.64, "H4": -0.65, "Cl5": -0.77}, "work_function_eV": {"clean": 4.68, "with_it": 4.58}, "largest_move_of_a_slab_atom_Å": 0.01, "wavenumbers_cm-1": "21 28 41 45 67 119 511 632 635 906 910 918 2167 2181 2189", "structure_Å": "Si1 0.00 0.00 3.24; H2 -1.21 0.64 2.65; H3 -0.14 -0.15 4.71; H4 0.27 -1.32 2.60; Cl5 1.62 1.24 2.89"}, "doubts": ["Some of these results are doubtful; see the notes after them."], "notes_on_the_results": {"doubts": ["It has a pose 0.24 eV lower in rev-vdW-DF2 that counts as broken, though its Si–H distance is only 1.93 Å, so its energy depends on where a bond is taken to end.", "In DFT 3 of its 5 starts didn't stay whole, and the lowest of those became SiH2Cl* + H*, so this minimum may be a high and short-lived one, whose energy is no guide to how strongly the face binds it."]}, "run_times": ["a search for a fragment's poses with the learned potential PET-MAD (77 atoms): 206 s on 16 vCPUs (AMD EPYC).", "relaxations with a learned potential, and not DFT (77 atoms): 6 s on one shared H100.", "rev-vdW-DF2 relaxation of a slab, 6 runs (72 to 77 atoms): 25 to 273 s each on 16 vCPUs (AMD EPYC).", "rev-vdW-DF2 single point on a slab, with a search for lower electronic states, 3 runs (72 to 77 atoms): 14 to 349 s each on 16 vCPUs (AMD EPYC).", "r²SCAN+rVV10 single point on a slab, with a search for lower electronic states, 2 runs (72 to 77 atoms): 85 to 113 s each on 16 vCPUs (AMD EPYC).", "optB88-vdW single point on a slab, with a search for lower electronic states, 2 runs (72 to 77 atoms): 27 to 41 s each on 16 vCPUs (AMD EPYC).", "RPBE single point on a slab, with a search for lower electronic states, 2 runs (72 to 77 atoms): 19 to 39 s each on 16 vCPUs (AMD EPYC).", "rev-vdW-DF2 force constants of an adsorbate by finite differences in the DFT code (77 atoms): 365 s on 16 vCPUs (AMD EPYC)."]}